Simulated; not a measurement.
{"formula": "Pr2InGe2", "space_group": "P4/mbm", "property": "phonon-limited electrical resistivity", "method": {"name": "Harmonic phonons and their coupling to the electrons by linear response in r²SCAN, without spin–orbit coupling, and then the Boltzmann equation, whose result our own script scales to the converged plasma energy", "program": "our DFT code", "known_error": "In our tests it gave 0.35 to 1.6 times the measured resistivities of 37 compounds, and typically 0.85 times, but no crystal in those tests has 4f moments."}, "notes": ["The mesh of phonons stands for a supercell 14 Å wide. The electrons' smearing of 0.4 eV, with which the phonons were calculated, can hide a weak charge-density wave. For the sums over the Fermi surface, the phonons and their coupling were interpolated onto a much denser mesh.", "The resistivity that is given without an axis is the inverse of the conductivity's mean over directions, the mean free path is a mean too, and the plasma energy a root mean square.", "The 4f moments of Pr, which would scatter the carriers too, are left out.", "In our tests on 20 superconductors, λ in r²SCAN was typically 1.5 times the value inferred from experiment.", "The remaining notes are on the crystal's structure and ground state.", "Pr is calculated as trivalent, with its 4f electrons held in the core, so their moment and levels are left out. Its PAW file is pslibrary's, regenerated with an added f projector that was set by agreement with VASP."], "values": {"resistivity_300K_microohm_cm": 52, "resistivity_by_axis_300K_microohm_cm": {"a": 71, "c": 34}, "resistivity_rise_300K_percent_per_K": 0.35, "resistivity_77K_microohm_cm": 10, "resistivity_of_8nm_wire_along_best_of_three_axes_300K_microohm_cm": 47, "current_weighted_mean_free_path_300K_nm": 4.6, "drude_lifetime_300K_fs": 8.0, "electronic_thermal_conductivity_by_wiedemann_franz_300K_W_per_m_K": 14, "plasma_energy_eV": 3.4, "plasma_energy_by_axis_eV": {"a": 3.0, "c": 4.1}, "root_mean_square_fermi_speed_1e6_m_per_s": 0.53, "states_of_both_spins_at_fermi_level_per_eV_per_atom": 0.41, "electron_phonon_coupling_lambda": 0.51, "transport_electron_phonon_coupling": 0.53, "phonon_energy_below_which_half_of_the_transport_coupling_lies_meV": 11, "phonon_energy_below_which_half_of_the_resistivity_at_77K_lies_meV": 10}, "structure": {"cell": {"a": 7.609, "c": 4.386}, "sites": [["Pr", "4g", 0.1805, 0.6805, 0], ["In", "2b", 0, 0, 0.5], ["Ge", "4h", 0.3834, 0.8834, 0.5]], "relaxed_in": "r²SCAN", "starting_structure": "a measured one from the Crystallography Open Database"}, "ground_state": {"method": "r²SCAN", "program": "our DFT code", "energy_above_hull_meV_per_atom": 0, "magnetic_order_without_4f_moments": "none"}, "notes_on_the_results": {"notes": ["In μΩ cm, the resistivity is 1207 times the transport coupling, λ_tr, over the square of the plasma energy in eV, times 0.98 for how fully 300 K excites the phonons, and times 0.98 for the rest: the current favours the states that scatter least, and the bands change within kT of the Fermi level. The rise with temperature and the value at 77 K are by Ziman's formula, which at 77 K lay 10 to 80% above the full Boltzmann equation in our tests.", "The wire is a square one along c, the best of three directions at right angles, whose walls scatter every electron diffusely. Wires in other directions may differ: in our two tests on cubic metals, they gave up to 7% more in NiAl, and about twice as much in ReO₃.", "The mean free path isn't scaled to the converged plasma energy, and its convergence with the mesh for the Fermi surface wasn't checked. With an eighth of the points on the mesh for the Fermi surface, the resistivity comes out 1% lower, and changes by up to 2% along single directions, and the wire's differs by under 1%. The full mesh's density of states is within 3% of the converged one. The phonons' own mesh wasn't refined. At q = (0.5, 0, 0) and q = (0.5, 0, 0.5) in the reciprocal axes of the cell that is given, where a distortion would double the primitive cell, the phonons are merely interpolated, so an instability there could be missed."]}, "run_times": {"this_property": ["Our DFT code, r²SCAN single point, 2 runs (10 atoms): 6 s (54 k-points) and 14 s (350 k-points) on 4 vCPUs (AMD EPYC).", "Our DFT code, r²SCAN relaxation (10 atoms, 160 k-points, 2 steps): 6 s on 16 vCPUs (AMD EPYC).", "Our DFT code, r²SCAN DFPT electron–phonon coupling with its ground state, Boltzmann resistivity and Eliashberg equations (10 atoms, 64 k-points, 8-point q-mesh, 1,728-point fine k- and q-mesh): 59 min on 60 vCPUs (Intel Xeon).", "Together these used 59 vCPU-hours."]}}